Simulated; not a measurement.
{"series": "Sn on In in γ-InSe", "what_changes": "the dopant's concentration, and with it the shape of its ordered array", "about": "These values are gathered from the members' own records, and the series may have further members that aren't given here. A pair of members is compared in the methods that have both. The methods disagree on it if two put it in opposite orders, each by more than any stated margin, and it's otherwise too close to tell if one is within that margin. Signs are counted likewise. A percentage is null where the mean size is within the margin. Agreement between methods doesn't show that they're right.", "quantities": [{"quantity": "free electrons for each dopant, with holes negative", "methods_and_checks": ["Plane-wave PAW calculations in VASP 6.6.1 (our patched build) of ordered supercells with the undoped lattice, on r²SCAN's structures (with rVV10 in a layered host), with no spin–orbit coupling. Our own script unfolds their bands onto the host's."], "members": [{"member": "2% of the In sites (3.4×10²⁰ cm⁻³)", "note": "It takes the site In 3a, beside 3 Se and 1 In (in its layer's upper half, along z). It lowers its site's symmetry to the point group m. Another site or form lies close, and the other methods might prefer it. In r²SCAN, TASK and LAK it has a moment. In r²SCAN its carriers are neither clearly free nor clearly bound. In r²SCAN and LAK a band edge isn't well defined. In TASK other states lie between the host's edges, so the cell's own gap is narrower.", "TASK": 0.0, "LAK": 0.0}, {"member": "3.12% of the In sites (5.3×10²⁰ cm⁻³)", "note": "It takes the site In 3a, beside 3 Se and 1 In (in its layer's upper half, along z). It lowers its site's symmetry to the point group m. Another site or form lies close, and the other methods might prefer it. In r²SCAN, TASK and LAK it has a moment. In r²SCAN its carriers are neither clearly free nor clearly bound. In r²SCAN, TASK and LAK a band edge isn't well defined.", "TASK": 0.0, "LAK": 0.0}, {"member": "6.25% of the In sites (1.1×10²¹ cm⁻³)", "note": "It takes the site In 3a, beside 3 Se and 1 In (in its layer's upper half, along z). Another site or form lies close, and the other methods might prefer it. In HSE06 and LAK it has a moment. In HSE06, r²SCAN, TASK and LAK its carriers are neither clearly free nor clearly bound. In HSE06, r²SCAN, TASK and LAK a band edge isn't well defined."}], "agreement": {"margin": 0.15, "LAK against TASK": {"on_each_member's_sign": {"agree": 0, "disagree": 0, "too_close_to_tell": 2}, "on_each_pair's_order": {"agree": 0, "disagree": 0, "too_close_to_tell": 1}, "mean_difference": 0.0, "mean_absolute_difference_as_percent_of_the_mean_size": null, "mean_absolute_difference_in_changes_between_members_as_percent_of_their_mean_size": null}}}, {"quantity": "the gap between the cell's own filled and empty bands, at the undoped lattice, in eV", "methods_and_checks": ["Plane-wave PAW calculations in VASP 6.6.1 (our patched build) of ordered supercells with the undoped lattice, on r²SCAN's structures (with rVV10 in a layered host), with no spin–orbit coupling. Our own script unfolds their bands onto the host's. It's over the k-points that were run, and counts the dopant's own bands. It's negative where they overlap, and isn't given where the carriers are clearly free or a band is partly filled. "], "members": [{"member": "2% of the In sites (3.4×10²⁰ cm⁻³)", "note": "It takes the site In 3a, beside 3 Se and 1 In (in its layer's upper half, along z). It lowers its site's symmetry to the point group m. Another site or form lies close, and the other methods might prefer it. In r²SCAN, TASK and LAK it has a moment. In r²SCAN its carriers are neither clearly free nor clearly bound. In r²SCAN and LAK a band edge isn't well defined. In TASK other states lie between the host's edges, so the cell's own gap is narrower.", "r²SCAN": -0.037, "TASK": 0.412, "LAK": 0.297}, {"member": "3.12% of the In sites (5.3×10²⁰ cm⁻³)", "note": "It takes the site In 3a, beside 3 Se and 1 In (in its layer's upper half, along z). It lowers its site's symmetry to the point group m. Another site or form lies close, and the other methods might prefer it. In r²SCAN, TASK and LAK it has a moment. In r²SCAN its carriers are neither clearly free nor clearly bound. In r²SCAN, TASK and LAK a band edge isn't well defined.", "r²SCAN": -0.074, "TASK": 0.382, "LAK": 0.266}, {"member": "6.25% of the In sites (1.1×10²¹ cm⁻³)", "note": "It takes the site In 3a, beside 3 Se and 1 In (in its layer's upper half, along z). Another site or form lies close, and the other methods might prefer it. In HSE06 and LAK it has a moment. In HSE06, r²SCAN, TASK and LAK its carriers are neither clearly free nor clearly bound. In HSE06, r²SCAN, TASK and LAK a band edge isn't well defined."}], "agreement": {"margin": 0.01, "all methods": {"on_each_member's_sign": {"agree": 0, "disagree": 2}, "on_each_pair's_order": {"agree": 1, "disagree": 0}}, "TASK against r²SCAN": {"on_each_member's_sign": {"agree": 0, "disagree": 2}, "on_each_pair's_order": {"agree": 1, "disagree": 0}, "mean_difference": 0.453, "mean_absolute_difference_as_percent_of_the_mean_size": 815.3, "mean_absolute_difference_in_changes_between_members_as_percent_of_their_mean_size": 18.9}, "LAK against r²SCAN": {"on_each_member's_sign": {"agree": 0, "disagree": 2}, "on_each_pair's_order": {"agree": 1, "disagree": 0}, "mean_difference": 0.337, "mean_absolute_difference_as_percent_of_the_mean_size": 607.2, "mean_absolute_difference_in_changes_between_members_as_percent_of_their_mean_size": 16.2}}}, {"quantity": "the lattice's mean linear strain over the dopants' density, in Å³", "methods_and_checks": ["r²SCAN+rVV10 in VASP 6.6.1 (our patched build): the stress of an ordered supercell, relaxed at the undoped lattice, over the host's stiffness. Against measured lattices, for 17 dopants in Si, Ge, diamond, GaAs, GaSb and two oxides, the median error in the strain over the dopants' density was 0.25 Å³, or 9%, with every sign right, which passed our check. In those oxides, Nb's in SrTiO₃ was 1% too large, and Sn's in In₂O₃ 37% too small. It has no layered host."], "members": [{"member": "2% of the In sites (3.4×10²⁰ cm⁻³)", "note": "It takes the site In 3a, beside 3 Se and 1 In (in its layer's upper half, along z). It lowers its site's symmetry to the point group m. Another site or form lies close, and the other methods might prefer it. In r²SCAN, TASK and LAK it has a moment. In r²SCAN its carriers are neither clearly free nor clearly bound. In r²SCAN and LAK a band edge isn't well defined. In TASK other states lie between the host's edges, so the cell's own gap is narrower.", "r²SCAN+rVV10": 1.76}, {"member": "3.12% of the In sites (5.3×10²⁰ cm⁻³)", "note": "It takes the site In 3a, beside 3 Se and 1 In (in its layer's upper half, along z). It lowers its site's symmetry to the point group m. Another site or form lies close, and the other methods might prefer it. In r²SCAN, TASK and LAK it has a moment. In r²SCAN its carriers are neither clearly free nor clearly bound. In r²SCAN, TASK and LAK a band edge isn't well defined.", "r²SCAN+rVV10": 1.77}, {"member": "6.25% of the In sites (1.1×10²¹ cm⁻³)", "note": "It takes the site In 3a, beside 3 Se and 1 In (in its layer's upper half, along z). Another site or form lies close, and the other methods might prefer it. In HSE06 and LAK it has a moment. In HSE06, r²SCAN, TASK and LAK its carriers are neither clearly free nor clearly bound. In HSE06, r²SCAN, TASK and LAK a band edge isn't well defined.", "r²SCAN+rVV10": 2.33}]}, {"quantity": "the strain across c over the dopants' density, in Å³", "methods_and_checks": ["r²SCAN+rVV10 in VASP 6.6.1 (our patched build): the stress of an ordered supercell, relaxed at the undoped lattice, over the host's stiffness. Against measured lattices, for 17 dopants in Si, Ge, diamond, GaAs, GaSb and two oxides, the median error in the strain over the dopants' density was 0.25 Å³, or 9%, with every sign right, which passed our check. In those oxides, Nb's in SrTiO₃ was 1% too large, and Sn's in In₂O₃ 37% too small. It has no layered host."], "members": [{"member": "2% of the In sites (3.4×10²⁰ cm⁻³)", "note": "It takes the site In 3a, beside 3 Se and 1 In (in its layer's upper half, along z). It lowers its site's symmetry to the point group m. Another site or form lies close, and the other methods might prefer it. In r²SCAN, TASK and LAK it has a moment. In r²SCAN its carriers are neither clearly free nor clearly bound. In r²SCAN and LAK a band edge isn't well defined. In TASK other states lie between the host's edges, so the cell's own gap is narrower.", "r²SCAN+rVV10": 0.82}, {"member": "3.12% of the In sites (5.3×10²⁰ cm⁻³)", "note": "It takes the site In 3a, beside 3 Se and 1 In (in its layer's upper half, along z). It lowers its site's symmetry to the point group m. Another site or form lies close, and the other methods might prefer it. In r²SCAN, TASK and LAK it has a moment. In r²SCAN its carriers are neither clearly free nor clearly bound. In r²SCAN, TASK and LAK a band edge isn't well defined.", "r²SCAN+rVV10": 0.61}, {"member": "6.25% of the In sites (1.1×10²¹ cm⁻³)", "note": "It takes the site In 3a, beside 3 Se and 1 In (in its layer's upper half, along z). Another site or form lies close, and the other methods might prefer it. In HSE06 and LAK it has a moment. In HSE06, r²SCAN, TASK and LAK its carriers are neither clearly free nor clearly bound. In HSE06, r²SCAN, TASK and LAK a band edge isn't well defined.", "r²SCAN+rVV10": 2.87}]}, {"quantity": "the strain along c over the dopants' density, in Å³", "methods_and_checks": ["r²SCAN+rVV10 in VASP 6.6.1 (our patched build): the stress of an ordered supercell, relaxed at the undoped lattice, over the host's stiffness. Against measured lattices, for 17 dopants in Si, Ge, diamond, GaAs, GaSb and two oxides, the median error in the strain over the dopants' density was 0.25 Å³, or 9%, with every sign right, which passed our check. In those oxides, Nb's in SrTiO₃ was 1% too large, and Sn's in In₂O₃ 37% too small. It has no layered host."], "members": [{"member": "2% of the In sites (3.4×10²⁰ cm⁻³)", "note": "It takes the site In 3a, beside 3 Se and 1 In (in its layer's upper half, along z). It lowers its site's symmetry to the point group m. Another site or form lies close, and the other methods might prefer it. In r²SCAN, TASK and LAK it has a moment. In r²SCAN its carriers are neither clearly free nor clearly bound. In r²SCAN and LAK a band edge isn't well defined. In TASK other states lie between the host's edges, so the cell's own gap is narrower.", "r²SCAN+rVV10": 3.65}, {"member": "3.12% of the In sites (5.3×10²⁰ cm⁻³)", "note": "It takes the site In 3a, beside 3 Se and 1 In (in its layer's upper half, along z). It lowers its site's symmetry to the point group m. Another site or form lies close, and the other methods might prefer it. In r²SCAN, TASK and LAK it has a moment. In r²SCAN its carriers are neither clearly free nor clearly bound. In r²SCAN, TASK and LAK a band edge isn't well defined.", "r²SCAN+rVV10": 4.09}, {"member": "6.25% of the In sites (1.1×10²¹ cm⁻³)", "note": "It takes the site In 3a, beside 3 Se and 1 In (in its layer's upper half, along z). Another site or form lies close, and the other methods might prefer it. In HSE06 and LAK it has a moment. In HSE06, r²SCAN, TASK and LAK its carriers are neither clearly free nor clearly bound. In HSE06, r²SCAN, TASK and LAK a band edge isn't well defined.", "r²SCAN+rVV10": 1.24}]}]}